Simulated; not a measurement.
{"material": "amorphous SiO₂/largely crystalline HfO₂ with an oxide layer of 75% Al and 25% Ca", "family": "dipole layers between amorphous silica and largely crystalline hafnia", "design": {"dopant": "Ca", "codopant": "Al", "share": 75}, "added_cations_1e14_per_cm2": {"Al": 5.44, "Ca": 1.81}, "method": "Learned potentials made this structure. NEP89 quenched the two films, and PET-MAD relaxed them, and then, with every mass set to 25 u, melted the middle of the stack at 5000 K, held it at 3200 K for 4.5 ps, cooled it to 1400 K in 9 ps and then to 100 K, and relaxed it. r²SCAN at 500 eV (PAW, Γ point, dipole correction) then relaxed it for up to 12 steps, towards 0.12 eV/Å. Atoms tagged 0 stayed where the potentials put them, and those tagged 2 moved as one body. The undoped stacks' and crystalline oxides' values were calculated beforehand in the DFT code, with the same PAW files. A threshold shift is the vacuum step of a blank, which is the same stack with a layer of HfO₂, less this stack's.", "check_against_measurements": "This method missed its check: for six elements, differences between mean shifts were 0.32 V off, where 0.25 was allowed and predicting no change gives 0.44. That supports a large change's direction, and not its size. The other quantities are unchecked. Measured with Al alone, in other stacks: +40 mV for each 10¹⁴/cm² (Suarez-Segovia et al., IEEE Electron Device Letters), and +0.12 V for 0.56 nm of its oxide (Zheng et al., IEEE Transactions on Electron Devices, 2022). No measured shift was compared for Ca.", "limits": "There is no silicon channel, gate metal or fixed charge, and the layer was put at the interface by hand. The potentials have no explicit long-range electrostatics. PET-MAD's energies favour large dipoles more than r²SCAN's do, so it probably exaggerates differences between layers. The slab's free faces can set its gap. The melt's height is fixed by an assumed volume for each oxide, which the added thickness mostly repeats.", "note": "This is one small glass. Its step scatters from glass to glass by 0.6 to 1.2 V, depending on the layer, so only the mean of many is a prediction. A state's shares are as the DFT code divides it among the atoms, and another division would give other shares.", "zero_of_the_shifts": "The blank only adds HfO₂ to HfO₂, which should shift nothing, yet its vacuum step lies 0.26 ± 0.05 V from that of the stack with no layer, for an unknown cause. So the zero of these shifts is unsure by about that much, and those from the blank were mostly more negative than the measured ones. This layer's mean shift is negative from the blank and positive from the stack with no layer, so the calculation doesn't show which way it moves a threshold.", "threshold_shift_of_all_cells_V": {"mean": -0.211, "standard_error": 0.076, "cells": 126, "mean_from_the_stack_with_no_layer": 0.06}, "r2SCAN": {"vacuum_step_hafnia_less_silica_eV": -1.217, "slab_gap_eV": 3.967, "highest_filled_state_shares": {"O": 0.94, "Si": 0.04, "Hf": 0.01, "Al": 0.01, "Ca": 0.01}, "lowest_empty_state_shares": {"O": 0.39, "Si": 0.0, "Hf": 0.61, "Al": 0.0, "Ca": 0.0}, "threshold_shift_V": -0.072, "largest_force_left_eV_per_angstrom": 0.117, "dopants": {"Al": {"effective_coordination_number": 4.1, "oxygen_bond_angstrom": 1.798, "share_of_its_oxygens_on_Si": 0.06, "share_of_its_oxygens_on_Hf": 0.75}, "Ca": {"effective_coordination_number": 4.8, "oxygen_bond_angstrom": 2.38, "share_of_its_oxygens_on_Si": 0.3, "share_of_its_oxygens_on_Hf": 0.6}}, "Si_O_Si_bridges": 46, "oxygens_on_one_Si": 4, "O_O_bonds": 0}, "structure_from_the_learned_potentials": {"cell_angstrom": [10.5, 10.5, 29.0], "elements": "O O O Si O Si Si Si Si O O O Si O O Si O O Si O Si O O Si O Si O Si O Si O O O O O Si O O Si O Si O O O O O O Si O O O O O O O Si O Si Si Si Si O Si O O O O O Si O O O O Hf O Hf Hf O O O O O O O O O Hf Hf O O O Hf O Hf O O O O Hf O Hf O O O Hf O Hf Hf O O O O Hf Hf Hf O Hf Hf O Hf O O O Hf Hf Hf O O O Hf O Hf O O O O O O O O Hf O O O Al O Ca Al O O O Ca Al Al Al O O O O O O Al O", "tags": "1010011110010111110000110000100011111101010100100001000111101011010101002212212212222111212111222221221121112122122111121111221212211121211112221111111111111111111", "positions_angstrom": [[2.966, 5.484, 10.317], [8.64, 5.703, 7.777], [2.176, 9.8, 9.395], [5.654, 4.928, 6.967], [6.681, 10.021, 9.076], [5.952, 0.962, 9.382], [0.85, 4.038, 12.141], [2.536, 6.388, 11.614], [1.7, 4.852, 9.462], [6.353, 4.644, 8.413], [8.553, 8.902, 7.658], [1.424, 2.656, 12.721], [1.719, 0.686, 8.758], [7.542, 0.911, 12.621], [8.381, 6.241, 12.12], [10.091, 0.85, 10.636], [4.674, 0.762, 10.354], [0.219, 0.246, 12.037], [2.967, 1.622, 6.188], [2.766, 3.223, 5.877], [8.082, 9.222, 9.156], [2.188, 3.916, 8.246], [7.984, 7.896, 10.066], [1.498, 1.024, 12.794], [8.873, 7.211, 5.629], [7.969, 4.474, 8.623], [9.904, 9.843, 5.617], [2.728, 4.519, 6.831], [9.84, 4.286, 12.581], [0.227, 0.651, 6.158], [0.451, 7.987, 6.999], [4.494, 1.259, 5.695], [7.402, 3.608, 12.231], [9.209, 2.111, 11.056], [8.488, 4.616, 10.122], [2.705, 8.328, 9.624], [0.946, 1.455, 9.943], [6.061, 7.251, 11.725], [8.563, 2.838, 6.235], [2.786, 0.45, 12.026], [8.208, 5.837, 6.206], [6.869, 1.993, 10.206], [2.876, 1.287, 7.783], [4.918, 1.742, 12.985], [8.455, 3.114, 7.849], [5.592, 3.574, 6.101], [1.674, 5.409, 12.565], [9.53, 8.482, 6.445], [0.432, 0.506, 7.774], [6.58, 5.996, 6.158], [1.726, 0.815, 5.496], [1.759, 7.667, 10.867], [4.114, 5.325, 7.092], [0.811, 6.047, 8.785], [7.326, 1.817, 5.82], [7.62, 7.573, 11.625], [5.025, 9.594, 12.35], [4.408, 0.629, 12.003], [4.741, 8.139, 11.734], [1.43, 6.865, 7.533], [7.656, 2.119, 11.608], [1.761, 5.754, 6.382], [8.512, 4.683, 11.747], [0.845, 4.031, 10.519], [8.563, 4.352, 5.55], [3.669, 7.135, 12.508], [5.712, 1.647, 7.934], [4.198, 8.285, 10.211], [5.797, 2.002, 6.363], [9.235, 10.186, 9.894], [2.737, 7.598, 8.163], [9.898, 2.016, 5.854], [8.169, 3.044, 21.69], [9.643, 10.043, 23.075], [4.373, 8.353, 19.713], [9.645, 3.043, 23.075], [1.806, 8.293, 21.972], [8.752, 7.622, 16.362], [0.439, 4.791, 23.443], [2.919, 6.543, 21.687], [1.142, 1.385, 19.789], [5.64, 6.545, 21.493], [8.498, 1.294, 23.503], [3.247, 4.793, 23.501], [8.167, 6.546, 21.691], [2.957, 1.448, 16.461], [5.574, 2.922, 19.368], [3.079, 8.255, 18.158], [0.438, 8.294, 23.446], [6.901, 8.267, 19.866], [5.639, 10.043, 21.494], [5.558, 10.028, 19.353], [6.401, 4.781, 19.784], [0.406, 6.446, 19.372], [0.392, 3.042, 21.487], [5.687, 1.293, 23.45], [2.921, 3.043, 21.687], [8.498, 8.295, 23.504], [4.393, 3.042, 23.077], [6.267, 2.579, 17.538], [7.056, 1.294, 21.979], [3.246, 1.294, 23.5], [3.744, 3.438, 18.746], [9.884, 9.653, 17.557], [7.058, 4.794, 21.977], [7.29, 1.087, 15.511], [5.62, 6.616, 19.355], [8.224, 8.362, 18.207], [0.39, 10.042, 21.488], [7.169, 10.033, 17.992], [0.39, 6.544, 21.488], [8.499, 4.796, 23.503], [7.609, 10.147, 14.134], [7.054, 8.294, 21.98], [1.808, 4.791, 21.972], [6.679, 7.026, 17.641], [2.685, 1.675, 18.364], [0.47, 9.874, 19.318], [9.573, 5.039, 19.071], [4.39, 10.043, 23.078], [4.652, 9.486, 17.517], [9.31, 2.098, 18.351], [1.352, 3.287, 17.787], [2.785, 4.762, 17.464], [1.807, 1.294, 21.971], [9.643, 6.544, 23.075], [6.506, 8.732, 15.25], [5.688, 4.792, 23.447], [4.106, 10.238, 14.893], [4.391, 6.542, 23.078], [5.642, 3.042, 21.493], [0.036, 3.304, 19.312], [0.457, 7.542, 14.784], [3.915, 6.241, 18.386], [3.245, 8.293, 23.499], [1.65, 8.209, 19.809], [0.438, 1.294, 23.443], [6.84, 1.29, 19.846], [2.559, 5.594, 15.467], [1.754, 9.031, 16.228], [7.75, 1.356, 17.436], [2.918, 10.043, 21.688], [8.167, 10.044, 21.691], [5.686, 8.293, 23.452], [4.869, 9.036, 15.817], [8.134, 8.715, 12.612], [4.982, 2.149, 15.238], [10.208, 8.767, 15.922], [1.588, 4.868, 19.856], [9.411, 9.77, 14.712], [1.389, 0.473, 14.271], [10.401, 8.591, 12.932], [1.903, 7.218, 15.708], [7.072, 7.12, 15.866], [2.506, 0.032, 15.51], [6.052, 6.05, 14.998], [3.857, 7.554, 15.977], [1.503, 6.726, 17.562], [4.319, 1.116, 19.442], [2.203, 10.134, 18.428], [4.357, 4.259, 16.312], [4.406, 5.811, 15.463], [9.655, 8.113, 19.546]]}, "structure_after_r2SCAN": {"cell_angstrom": [10.5, 10.5, 29.0], "elements": "O O O Si O Si Si Si Si O O O Si O O Si O O Si O Si O O Si O Si O Si O Si O O O O O Si O O Si O Si O O O O O O Si O O O O O O O Si O Si Si Si Si O Si O O O O O Si O O O O Hf O Hf Hf O O O O O O O O O Hf Hf O O O Hf O Hf O O O O Hf O Hf O O O Hf O Hf Hf O O O O Hf Hf Hf O Hf Hf O Hf O O O Hf Hf Hf O O O Hf O Hf O O O O O O O O Hf O O O Al O Ca Al O O O Ca Al Al Al O O O O O O Al O", "tags": "1010011110010111110000110000100011111101010100100001000111101011010101002212212212222111212111222221221121112122122111121111221212211121211112221111111111111111111", "positions_angstrom": [[2.966, 5.482, 10.304], [8.64, 5.703, 7.777], [2.162, 9.794, 9.387], [5.654, 4.928, 6.967], [6.681, 10.021, 9.076], [5.946, 0.956, 9.379], [0.847, 4.033, 12.139], [2.542, 6.377, 11.603], [1.695, 4.848, 9.46], [6.353, 4.644, 8.413], [8.553, 8.902, 7.658], [1.411, 2.642, 12.717], [1.719, 0.686, 8.758], [7.529, 0.871, 12.646], [8.356, 6.207, 12.101], [10.091, 0.836, 10.637], [4.656, 0.75, 10.332], [0.23, 0.229, 12.028], [2.967, 1.622, 6.188], [2.766, 3.223, 5.877], [8.082, 9.222, 9.156], [2.188, 3.916, 8.246], [7.982, 7.884, 10.049], [1.501, 1.011, 12.788], [8.873, 7.211, 5.629], [7.969, 4.474, 8.623], [9.904, 9.843, 5.617], [2.728, 4.519, 6.831], [9.838, 4.278, 12.581], [0.227, 0.651, 6.158], [0.451, 7.987, 6.999], [4.494, 1.259, 5.695], [7.402, 3.572, 12.246], [9.197, 2.079, 11.076], [8.482, 4.58, 10.124], [2.702, 8.327, 9.62], [0.94, 1.454, 9.94], [6.061, 7.251, 11.711], [8.563, 2.838, 6.235], [2.78, 0.436, 12.008], [8.208, 5.837, 6.206], [6.862, 1.966, 10.227], [2.876, 1.287, 7.783], [4.907, 1.737, 12.96], [8.455, 3.114, 7.849], [5.592, 3.574, 6.101], [1.682, 5.398, 12.554], [9.53, 8.482, 6.445], [0.432, 0.506, 7.774], [6.58, 5.996, 6.158], [1.726, 0.815, 5.496], [1.762, 7.662, 10.863], [4.114, 5.325, 7.092], [0.811, 6.047, 8.785], [7.326, 1.817, 5.82], [7.625, 7.55, 11.604], [5.024, 9.591, 12.33], [4.401, 0.619, 11.981], [4.742, 8.135, 11.719], [1.43, 6.865, 7.533], [7.646, 2.077, 11.632], [1.761, 5.754, 6.382], [8.502, 4.649, 11.749], [0.841, 4.027, 10.518], [8.563, 4.352, 5.55], [3.669, 7.133, 12.492], [5.712, 1.647, 7.934], [4.197, 8.285, 10.199], [5.797, 2.002, 6.363], [9.241, 10.17, 9.892], [2.737, 7.598, 8.163], [9.898, 2.016, 5.854], [8.091, 2.948, 21.658], [9.564, 9.947, 23.042], [4.334, 8.255, 19.685], [9.566, 2.947, 23.043], [1.727, 8.197, 21.939], [8.748, 7.522, 16.321], [0.36, 4.695, 23.41], [2.84, 6.447, 21.655], [1.136, 1.296, 19.776], [5.561, 6.449, 21.461], [8.419, 1.198, 23.471], [3.168, 4.697, 23.469], [8.088, 6.45, 21.659], [2.977, 1.355, 16.445], [5.544, 2.833, 19.332], [3.043, 8.16, 18.132], [0.359, 8.198, 23.413], [6.866, 8.168, 19.824], [5.56, 9.947, 21.462], [5.527, 9.92, 19.315], [6.367, 4.691, 19.76], [0.364, 6.351, 19.331], [0.314, 2.946, 21.455], [5.608, 1.197, 23.418], [2.842, 2.947, 21.654], [8.42, 8.199, 23.471], [4.314, 2.946, 23.045], [6.284, 2.529, 17.515], [6.977, 1.198, 21.946], [3.167, 1.198, 23.468], [3.73, 3.343, 18.704], [9.865, 9.55, 17.521], [6.979, 4.698, 21.945], [7.284, 0.986, 15.528], [5.589, 6.519, 19.318], [8.195, 8.266, 18.164], [0.311, 9.946, 21.456], [7.142, 9.934, 17.96], [0.312, 6.448, 21.456], [8.42, 4.7, 23.47], [7.62, 10.072, 14.137], [6.975, 8.199, 21.948], [1.729, 4.696, 21.939], [6.659, 6.926, 17.599], [2.667, 1.575, 18.338], [0.428, 9.796, 19.282], [9.559, 4.932, 18.99], [4.311, 9.947, 23.046], [4.621, 9.376, 17.486], [9.334, 1.945, 18.345], [1.344, 3.181, 17.76], [2.769, 4.66, 17.419], [1.728, 1.198, 21.939], [9.564, 6.448, 23.042], [6.513, 8.638, 15.227], [5.609, 4.697, 23.415], [4.119, 10.155, 14.871], [4.312, 6.446, 23.045], [5.563, 2.946, 21.461], [0.02, 3.208, 19.278], [0.464, 7.47, 14.732], [3.892, 6.146, 18.349], [3.166, 8.197, 23.467], [1.606, 8.116, 19.772], [0.359, 1.198, 23.41], [6.814, 1.195, 19.798], [2.552, 5.501, 15.423], [1.759, 8.947, 16.181], [7.734, 1.267, 17.451], [2.839, 9.948, 21.655], [8.088, 9.948, 21.658], [5.607, 8.197, 23.42], [4.867, 8.937, 15.784], [8.159, 8.686, 12.586], [4.996, 2.072, 15.238], [10.205, 8.672, 15.887], [1.546, 4.778, 19.824], [9.427, 9.709, 14.689], [1.413, 0.451, 14.262], [10.431, 8.57, 12.902], [1.906, 7.129, 15.659], [7.075, 7.008, 15.826], [2.519, -0.05, 15.486], [6.041, 5.958, 14.958], [3.854, 7.458, 15.917], [1.481, 6.634, 17.516], [4.306, 1.022, 19.395], [2.15, 10.04, 18.387], [4.344, 4.161, 16.273], [4.396, 5.713, 15.42], [9.616, 8.016, 19.513]]}, "run_times": ["melt and quench of 2 cells with the learned potential PET-MAD, 64 runs (163 atoms): 1,989 to 5,285 s each on 4 vCPUs (AMD EPYC, Intel Xeon).", "r²SCAN relaxation, 127 runs (163 atoms): 100 to 832 s each on 16 vCPUs (AMD EPYC, Intel Xeon).", "HSE06 single point, 4 runs (163 atoms): 403 to 799 s each on 16 vCPUs (AMD EPYC, Intel Xeon)."]}